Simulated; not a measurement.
{"property": "core-level binding energies and their shifts (XPS)", "surface": "bare Ge(100), with buckled dimers (p(2×2))", "species": "C2H4 (ethylene), adsorbed whole. 2 of its C are each bonded to 1 Ge of the surface.", "structure_from": "r²SCAN+rVV10 in our DFT code relaxed it, after a search with a learned potential. It's the lowest structure found in which the adsorbate stays whole, and its reactions, which may lead lower, weren't searched for. In that functional it lies at -1.44 eV from the clean slab and the free adsorbate.", "series": ["Core levels after adsorption of the C2 hydrocarbons on bare Ge(100), with buckled dimers (p(2×2)), changing the order of the C–C bond", "Core levels after adsorption of C2H4 on the bare (100) faces of group IV, changing the crystal", "Core levels after adsorption of C2H4 on Ge(100), changing how the surface is ended"], "slab": "The slab was cut from the bulk crystal, with 7 atomic layers and an H-capped back. The lowest 2 layers and their H are held. Here its cell has 56 Ge, 20 H and 2 C in all, on 1.28 nm², which makes 0.78 of the added species per nm². The p(2×2) buckling stands in for the real face's closely related c(4×2).", "definition": "A binding energy is the energy that takes one electron out of that atom's core shell, with the other electrons relaxed and the nuclei held, as in the main line of an X-ray photoelectron spectrum (XPS). It counts from the clean face's vacuum level, with the substrate's own lines held where they are on the clean face, as spectra are aligned in practice. A measured spectrum counts from the sample's Fermi level, and so lies several eV lower, so it's the distances between the lines here, the substrate's included, that compare with one. A shift is this line less the other, so that a positive one is a higher binding energy. Its initial-state part is the change in the depth of the shell's Kohn–Sham level without a hole, and its final-state part is the rest, which is negative where the hole is better screened. Satellites, multiplets and vibrations are left out.", "method": "Plane-wave PAW DFT in VASP 6.6.1, in r²SCAN, HSE06 and PBEsol, all on that one structure, with a cutoff of 450 eV, real-space projectors, Gaussian smearing of 0.05 eV, a shifted 2×2 mesh, and the Coulomb kernel cut off across the vacuum. The PAW files are Ge_d, H and C. Each energy is the difference of two self-consistent total energies, with and without the hole (ΔSCF). The hole is spherical and has no spin, and the rest of the core is frozen. The runs have no spin. The electron leaves the slab. Our own classical correction turns the thin slab, with a hole in every cell, into a thick solid with one hole. It treats the hole as a charge in a layered dielectric (after Komsa and Pasquarello, Phys. Rev. Lett. 110, 095505, 2013), whose permittivity is the slab's own answer to a field in r²SCAN. With a hole the bands' fillings are held, with few or no empty bands, so VASP's warnings of too few bands and of their order are expected. The energy is minimised until a step gains under 3 meV, or for at most 16 steps (twice, if those still gain over 30), in PBEsol from the ground state's orbitals, and then in each other functional from the last one's. That aims at the state which grows out of the ground state, though where the hole pulls an empty level down, electrons can drift into it. Ge's 3d shell is in the valence, so a hole in its 3p shell stands in for one in 3d. HSE06 took one point of that mesh, plus r²SCAN's change from there to the whole mesh. Charges are Bader's, from critic2, and count the hole's own. They're only a rough guide to a shift, since a hole makes its atom's basin swell, and the border between two atoms of one element moves easily. So a species' gain of Bader electrons overstates what the hole draws from the slab, most of all where its atom is bonded to the surface. A bond here is a distance within about 0.4 Å of the sum of two covalent radii.", "scale": "The calculation gives only differences, so each functional is made to match one measured line of each element, which no shift depends on: C 1s at 290.84 eV in CH4 gas (as given by Wang and Chong, 2025); Ge 3d5/2 at 36.85 eV in GeH4 gas (our estimate from the unresolved doublet's 36.9 eV in Perry and Jolly, 1973, on a later calibration).", "known_errors": "Our lab check was on bare and ended faces of Si, Ge, diamond and SiC, small organic molecules on Si and Ge, and bare III–V faces. r²SCAN missed 31 measured shifts between two lines of one element in one sample by 0.12 eV on average, or 25% of their mean size (HSE06 by 0.12 eV and PBEsol by 0.14 eV), and by 0.6 at most, and had the right sign in 24 of the 25 of 0.2 eV or more. It missed 6 distances between lines of unlike elements by 0.17 eV on average, or 0.06% (HSE06 by 0.16 eV and PBEsol by 0.24 eV), and by 0.3 at most. In a change of those from one species or surface to another it missed by 0.23 eV, or 25% of the changes' mean size. That met our own marks. On the molecules by which we chose the PAW files, r²SCAN's shifts differed on average from those of all-electron PySCF, whose whole core relaxes, by 0.05 eV for C (1%; 10 molecules; 0.03 eV in the final-state part alone) and 0.04 eV for Ge (1%; 5 molecules; 0.10 eV in the final-state part alone). In tests on a few insulators and semiconductors, a line moved by 0.03 eV on average and 0.16 at most with the holes twice as far apart, at the same coverage (21 holes, in PBEsol); by 0.03 eV on average and 0.10 at most with a thicker slab (9 holes, in PBEsol); by 0.01 eV on average and 0.08 at most with a finer k-mesh (15 holes, in PBEsol); by 0.03 eV on average and 0.13 at most with a cutoff of 600 eV and exact projectors (9 holes, in r²SCAN). No shift of a surface species from a free molecule was checked against measurements, and such a one also has the error of the face's vacuum level. The lines are for this coverage, and include the field of the species in the other cells. In three PBEsol tests outside metals, a quarter of the coverage moved a line by 0.14 to 0.37 eV, or 14 to 27% of the species' change to the vacuum level. A line also depends on its structure: bonds 0.02 Å shorter moved one molecule's Hf 4f by 0.22 eV.", "substrate": {"about": "Its own lines are of a hole on one atom near the clean slab's middle, which is only 4 Å under its outermost atoms, moved by their initial-state shifts to the mean of that element's atoms there.", "binding_energy_eV": {"Ge 3d5/2": {"r²SCAN": 33.8, "HSE06": 33.82, "PBEsol": 33.82}}, "standard_deviation_of_those_atoms'_levels_in_r²SCAN_eV": {"Ge": 0.07}, "electronic_permittivity_in_the_slab's_middle_in_r²SCAN": 19.2, "change_of_the_vacuum_level_from_the_clean_face's_in_r²SCAN_eV": -0.28}, "lines": [{"line": "C 1s", "atom": "C1", "which_is": "C in C2H4, bonded to 2 H and C, and to Ge of the surface", "atoms_like_it_with_itself": 2, "bond_lengths_ang": {"H": [1.09, 1.09], "C": [1.54], "surface Ge": [2.03]}, "height_over_the_clean_face's_outermost_heavy_atom_ang": 1.5, "binding_energy_eV": {"r²SCAN": 288.55, "HSE06": 288.54, "PBEsol": 288.62}, "shifts": [{"from": "free C2H4's C bonded to 2 H and C", "eV": {"r²SCAN": -2.29, "HSE06": -2.31, "PBEsol": -2.31}, "initial-state_part_in_r²SCAN_eV": 0.65, "final-state_part_in_r²SCAN_eV": -2.94}], "in_r²SCAN": {"bader_charge_without_and_with_the_hole_e": [-0.32, -1.19], "species'_gain_of_bader_electrons_with_the_hole": 0.6, "range_of_the_like_atoms'_initial-state_shifts_from_this_one_eV": [0.0, 0.09], "correction_for_the_hole's_images_already_included_eV": 2.42}}, {"line": "Ge 3d5/2", "atom": "Ge2", "which_is": "surface Ge bonded to 3 Ge, and to C of the species", "atoms_like_it_with_itself": 2, "bond_lengths_ang": {"Ge": [2.45, 2.45, 2.46], "species C": [2.03]}, "height_over_the_clean_face's_outermost_heavy_atom_ang": -0.5, "binding_energy_eV": {"r²SCAN": 33.48, "HSE06": 33.5, "PBEsol": 33.53}, "shifts": [{"from": "the substrate's own line", "eV": {"r²SCAN": -0.32, "HSE06": -0.32, "PBEsol": -0.29}, "initial-state_part_in_r²SCAN_eV": -0.39, "final-state_part_in_r²SCAN_eV": 0.07}], "in_r²SCAN": {"bader_charge_without_and_with_the_hole_e": [0.27, -0.05], "range_of_the_like_atoms'_initial-state_shifts_from_this_one_eV": [0.0, 0.22], "correction_for_the_hole's_images_already_included_eV": 2.14}}], "agreement_of_the_functionals": {"shifts_whose_sign_they_agree_on": 2, "shifts_whose_sign_they_disagree_on": 0, "their_mean_span": "0.03 eV, or 2% of the shifts' mean size"}, "clean_face's_top_atoms'_binding_energies_in_r²SCAN_eV": ["Ge bonded to 3 Ge, 0.0 Å deep: 33.29", "Ge bonded to 4 Ge, 1.6 Å deep: 33.65", "Ge bonded to 3 Ge, 0.8 Å deep: 33.86"], "structure": {"about": "In Å, with z along the outward normal. The atoms with lines are numbered, and the rest of the species and the slab's nearest atoms follow.", "cell_ang": [[11.313, 0.0, 0.0], [0.0, 11.313, 0.0], [0.0, 0.0, 22.0]], "atoms": ["C1 0.00 0.00 0.00", "Ge2 0.37 -0.32 -1.97", "C -1.02 1.15 0.02", "H 0.93 0.24 0.52", "H -0.41 -0.92 0.42", "H -1.94 0.91 0.55", "H -0.61 2.07 0.43", "Ge -1.36 1.42 -1.96", "Ge -0.71 -2.22 -3.07", "Ge 2.28 0.76 -3.07", "Ge -2.39 -3.21 -1.47", "Ge -1.97 -0.82 -4.65"]}, "run_times": ["the ground state of a slab in VASP, in PBEsol and then r²SCAN, with its answer to a field (78 atoms): 847 s on 16 vCPUs (Intel Xeon).", "the ground state of a slab in VASP, in PBEsol and then r²SCAN and then HSE06 (78 atoms): 1,351 s on 16 vCPUs (AMD EPYC).", "a core hole of a slab in VASP, in PBEsol and then r²SCAN, 2 runs (78 atoms): 656 to 1,089 s each on 16 vCPUs (AMD EPYC).", "a core hole of a slab in VASP, in PBEsol and then r²SCAN and then HSE06, 2 runs (78 atoms): 1,396 to 1,842 s each on 16 vCPUs (AMD EPYC, Intel Xeon)."]}